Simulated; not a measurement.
{"formula": "Sr3As2", "space_group": "P-3m1", "property": "refractive index and optical absorption", "method": {"name": "r²SCAN+rVV10 by independent particles, moved to HSE06's gap, without excitons, local fields, phonons or spin–orbit coupling", "program": "dft", "known_error": "In our tests on 54 crystals with direct gaps over 1.2 eV, it missed the refractive index measured below the gap by 3% on average, while Abbe numbers were about a quarter too high, and absorption near the edge was often only half the measured."}, "notes": ["The onsets share the error of HSE06's gap. In our tests on 150 semiconductors to which it gave 1 to 4 eV, HSE06 missed the measured gap by 0.3 eV on average, and was up to about 1 eV too narrow in ionic ones."], "caution": "The crystal's structure or ground state is in some doubt; see the notes after the results.", "structure": {"cell": {"a": 5.211, "c": 6.88}, "sites": [["Sr", "1a", 0, 0, 0], ["Sr", "2d", "1/3", "2/3", 0.3175], ["As", "2d", "1/3", "2/3", 0.7819]], "relaxed_in": "r²SCAN+rVV10", "starting_structure": "a calculated one from the Alexandria database"}, "values": {"refractive_index_at_long_wavelengths": 2.76, "electronic_permittivity": 7.6, "refractive_index_at_589_nm": 3.69, "refractive_index_at_589_nm_by_polarisation": {"across c": 3.89, "along c": 3.27}, "birefringence_at_long_wavelengths": 0.031, "birefringence_at_589_nm": 0.618, "abbe_number": null, "onset_of_direct_absorption_at_1_per_μm_eV": 1.78, "onset_above_band_gap_eV": 0.52, "onset_of_direct_absorption_at_10_per_μm_eV": 2.12, "direct_absorption_at_589_nm_per_μm": 8.9, "efficiency_of_an_ideal_solar_cell_0.5_μm_thick_by_direct_absorption_percent": 21.6}, "ground_state": {"method": "r²SCAN+rVV10", "program": "dft", "energy_above_hull_meV_per_atom": 26, "magnetic_order": "none"}, "notes_on_the_results": {"notes": ["Every transition is moved up by 0.13 eV, which makes the least direct gap 1.41 eV, as in HSE06. The band gap in HSE06 is 1.26 eV, and without phonons nothing is absorbed between the two.", "The transition across r²SCAN+rVV10's least direct gap, at Γ, is allowed: its Kane energy 2|p|²/m is 1.65 eV, as a mean over polarisations (0.00 across c and 4.9 along c).", "Direct absorption that is under 1 per μm, but can still matter in a thick piece, begins at the least direct gap of 1.41 eV.", "Some polarisation reaches 1 per μm at 1.46 eV, and at 1.97 eV all of them do, a spread of 0.51 eV. By axis, it is first reached at 1.97 eV across c and 1.46 eV along c.", "Up to 8 eV, the mean ε₂, smoothed by 0.1 eV, has peaks of 10 at 3.4 eV, 7.9 at 5.3 eV and 8.0 at 6.2 eV.", "Light of 589 nm lies above the direct gap, so the index there is the real part of a complex one, which we haven't tested and which can change fast with the wavelength. The mean index doesn't rise from 656 nm to 486, where it is 3.34 and 3.28, so it has no Abbe number.", "Sunlight (AM1.5G) offers 37.0 mA/cm² above the band gap of 1.26 eV, of which a film 500 nm thick on a mirror, with no reflection at its front, absorbs 24.6 by direct transitions. With only the radiative loss of a perfect absorber with that gap, a film's efficiency would be 21.6%.", "The remaining notes are on the crystal's structure and ground state.", "The crystal lies 26 meV per atom above another structure of this formula, one built by analogy with a form of Sc₃As₂, in space group Pnma.", "At its size, the gap in r²SCAN+rVV10 is typically 20 to 40% too narrow, by our tests, and can be under half the real one."]}, "run_times": {"this_property": ["HSE06 single point with band energies (5 atoms, 100 k-points, bands at 1 k-point): 8 s on 16 vCPUs (AMD EPYC).", "r²SCAN+rVV10 single point with independent-particle optics (5 atoms, 240 k-points, 74 bands, k·p interpolation between the k-points): 45 s on 4 vCPUs (Intel Xeon).", "r²SCAN+rVV10 single point with independent-particle optics (5 atoms, 240 k-points, 1 k-point for the optics, 24 empty bands): 22 s on 4 vCPUs (Intel Xeon).", "Together these used 6.6 vCPU-minutes."]}}